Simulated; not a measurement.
{"material": "amorphous Si₈₃Ta₁₇ oxynitride with 12% N", "family": "silicate, aluminate and oxynitride glasses", "design": {"Al": 0, "Mg": 0, "Sr": 0, "La": 0, "Y": 0, "Sc": 0, "Ta": 17, "Ti": 0, "nitrogen": 12}, "nominal_atomic_percent": {"Si": 27.98, "Ta": 5.73, "O": 58.34, "N": 7.96}, "method": "A learned potential (a NEP fitted to r²SCAN) cooled 16 melts of about 400 atoms from 4049 K at 7 K/ps in LAMMPS. Anions were kept from pairing in the melts, and any percentage of N in the name is of the anions. The densities and neighbours are the potential's, at 300 K, over the 16 that stayed amorphous. The mean coordination counts the anions around a cation, which lie within 2.1 Å of Si and 2.6 Å of Ta, or 0.1 Å more for nitrogen. The neighbours are counted in the same way. The rest are means over small cells, which the potential quenched faster. r²SCAN in the DFT code relaxed the atoms without spin, in a cell whose volume the potential had set, and HSE06 was run on the result. A gap lies between a cell's highest filled and lowest empty levels at Γ, so tail and defect states count. The formation energy is from the elements' crystals and O₂ and N₂ molecules, with no correction. The quench is many orders of magnitude faster than any real melt's, and the glass has no hydrogen or pores, so a deposited film may be denser or lighter. This composition may crystallise, unmix or lose nitrogen when it is really melted.", "check_against_measurements": {"summary": "This method's density was compared with 56 measurements on bulk silicate, aluminate and oxynitride glasses, of which 23 were new after the potential's last refit. It was 4% low on average and 11% low at worst, in the only glass with Ta, and a change between two glasses was off by 3.7% (root mean square). Only one glass had Ti, and every one with nitrogen also had Mg, Sr, Sc, Y or La. The number density is the same quantity over the known mean mass, so it has the same errors. No deposited film was compared, and nor was any gap, formation energy or coordination number.", "properties": {"density": {"bar": "met", "least_change_taken_as_resolved": "8%"}, "number density": {"bar": "met", "least_change_taken_as_resolved": "8%"}}}, "density_g_per_cm3": {"mean": 3.218, "standard_error": 0.017}, "atoms_per_nm3": {"mean": 67.58, "standard_error": 0.325}, "mean_coordination": {"mean": 4.162, "standard_error": 0.008}, "formation_energy_ev_per_atom": {"mean": -2.618, "standard_error": 0.009}, "r2scan_gap_ev": {"mean": 2.844, "standard_error": 0.282}, "hse06_gap_ev": {"mean": 3.81, "standard_error": 0.296}, "each_glass_density_g_per_cm3": [3.207, 3.391, 3.259, 3.207, 3.222, 3.214, 3.08, 3.251, 3.118, 3.269, 3.201, 3.164, 3.21, 3.233, 3.239, 3.23], "neighbours": {"Si": {"O": {"number": 3.423, "distance_angstrom": 1.628}, "N": {"number": 0.578, "distance_angstrom": 1.727}}, "Ta": {"O": {"number": 3.883, "distance_angstrom": 1.959}, "N": {"number": 1.065, "distance_angstrom": 1.996}}}, "small_cells": {"asked": 6, "relaxed": 6, "with_hse06": 6, "whose_relaxation_ended_early": 0, "with_crystalline_order": 0}, "run_times": ["a learned potential's quench at 7 K/ps in LAMMPS, 4 melts to a run, 4 runs (398 to 403 atoms): 3,013 to 4,165 s each on 4 vCPUs (AMD EPYC, Intel Xeon).", "a learned potential's quench of 6 small cells in LAMMPS (77 atoms): 168 s on 4 vCPUs (Intel Xeon).", "r²SCAN relaxation, 6 runs (77 to 83 atoms): 25 to 144 s each on 16 vCPUs (AMD EPYC, Intel Xeon).", "r²SCAN single point, 6 runs (77 to 83 atoms): 6 to 9 s each on 16 vCPUs (AMD EPYC, Intel Xeon).", "HSE06 single point, 6 runs (77 to 83 atoms): 13 to 19 s each on 16 vCPUs (AMD EPYC, Intel Xeon)."]}